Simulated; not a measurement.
{"formula": "RbAgRhF6", "space_group": "P312", "property": "relaxed structure and formation energy", "method": {"name": "r²SCAN", "program": "dft", "known_error": "On oxides and halides in our tests, it missed measured formation enthalpies by 0.07 eV per atom and volumes by 1% on average. Its competing phases and elements may have used any of our builds. Put on one zero, their energies agreed within 0.13 meV per atom in nine of ten, but about one magnetic run in fifty ended in another state."}, "notes": ["A learned potential took the relaxation's first steps, and DFT finished it. No distortion of lower symmetry was looked for, except any that an order of spins or orbitals brings, so the crystal may be unstable against one.", "The hull is built from a list of measured and predicted phases of these elements, in the same method. Most of those were relaxed by a learned potential and then loosely by DFT, which in a few left the potential's cell as it was.", "In our tests the cohesive energies of 22 transition metals missed by 0.4 eV per atom on average, and a compound carries its elements' errors in proportion.", "The formation energy is relative to bcc Rb, fcc Ag, fcc Rh and F₂ molecules.", "Our list of phases has no other structure of this formula, so none was compared.", "The calculation leaves out spin–orbit coupling, which is strong on Rh, and can change or remove the moments, and with them the order and any gap.", "r²SCAN can choose the wrong magnetic order, or give one to a crystal that really has none."], "caution": "Some of these results are doubtful; see the notes after them.", "structure": {"cell": {"a": 5.913, "c": 5.621}, "sites": [["Rb", "1a", 0, 0, 0], ["Ag", "1d", "1/3", "2/3", 0.5], ["Rh", "1f", "2/3", "1/3", 0.5], ["F", "6l", 0.4005, 0.0601, 0.6923]], "relaxed_in": "r²SCAN", "before_relaxation": {"source": "a calculated one from the Alexandria database", "space_group": "P312", "cell": {"a": 6.028, "c": 5.57}, "sites": [["Rb", "1a", 0, 0, 0], ["Ag", "1d", "1/3", "2/3", 0.5], ["Rh", "1f", "2/3", "1/3", 0.5], ["F", "6l", 0.3998, 0.0566, 0.6943]]}}, "values": {"formation_energy_eV_per_atom": -1.969, "energy_above_hull_meV_per_atom": 34, "cohesive_energy_eV_per_atom": 3.56, "band_gap_eV": 0.07, "gap_is_direct": false, "least_direct_gap_eV": 0.19, "density_g_per_cm3": 4.0, "volume_Å3_per_atom": 18.91, "magnetic_order": "ferromagnetic", "kind_of_order_is_decided_in_this_method": false, "net_moment_μB_per_formula_unit": 1.0, "dimensions_of_bonding": 3, "is_polar": false, "nearest_neighbours_Å": {"Rh–F": 1.93, "Ag–F": 2.41, "Rb–F": 2.81}, "neighbours": {"Rb": "6 F at 2.81 Å [RbF₆ octahedron, angles 86 to 103°]", "Ag": "6 F at 2.41 Å", "Rh": "6 F at 1.93 Å [RhF₆ octahedron]", "F": "1 Rh at 1.93 Å, 1 Ag at 2.41 Å (Rh–F–Ag 103°) and 1 Rb at 2.81 Å"}, "shortest_distances_of_other_pairs_Å": {"Ag–Rh": 3.41}, "lowest_mixture_of_other_formulas": [{"formula": "Ag2RhF6", "space_group": "P4_2/mnm", "share_of_atoms": 0.5, "formation_energy_eV_per_atom": -1.543, "structure_is_from": "OQMD"}, {"formula": "Rb2RhF6", "space_group": "P-3m1", "share_of_atoms": 0.5, "formation_energy_eV_per_atom": -2.463, "structure_is_from": "the Materials Project"}], "energy_above_that_mixture_meV_per_atom": 34}, "notes_on_the_results": {"notes": ["Another state ties with parallel spins, which are shown by convention.", "Through its 6 F, Ag shares edges with 3 Rh. Through its 6 F, Rh shares edges with 3 Ag. That count leaves out Rb.", "The magnetic order is undecided, since the lowest states are too close to rank with confidence.", "The Rh ions lie on a symmetry axis and, by a rough count from the net moment, may have their d level partly filled. Uniform strains that split it led to no clearly lower state, but no run started from a Jahn–Teller distortion that alternates from ion to ion. So r²SCAN could have missed a gap that needs such a distortion, or an order of the orbitals or charges.", "The band gap is indirect, from a point near k = (0.66, −0.33, 0.02) to Γ. Both edges of the gap belong to the minority spin. The least direct gap within one spin lies at Γ. Here k is in the reciprocal axes of the conventional cell.", "Without a U, the gap in r²SCAN of a compound with moments on an open d shell can be several times too narrow."]}, "run_times": {"relaxation_and_ground_state": ["The learned potential PET-MAD, first guess at the structure, which DFT may not use (9 atoms): 16 s on 4 vCPUs (AMD EPYC).", "r²SCAN single point, 14 runs: from 8 s (9 atoms, 5×5×5 k-mesh, light settings) to 36 s (9 atoms, 81 k-points, spin-polarised, light settings) on 4 vCPUs (Intel Xeon), summing to 5.2 min.", "r²SCAN single point, 7 runs (spin-polarised): from 10 s (18 atoms, 96 k-points, light settings) to 54 s (18 atoms, 324 k-points) on 16 vCPUs, summing to 3.0 min.", "r²SCAN relaxation (9 atoms, 7×7×7 k-mesh, spin-polarised, 7 steps): 32 s on 16 vCPUs (Intel Xeon).", "r²SCAN single point with band energies, 2 runs (9 atoms, 648 k-points, spin-polarised): 16 s (bands at 21 k-points) and 23 s (bands at 178 k-points) on 16 vCPUs.", "Together these used 89 vCPU-minutes."]}}